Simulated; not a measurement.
{"material": "amorphous Hf₈₆La₁₄ oxide", "family": "amorphous high-κ oxides", "design": {"base": "Hf", "second": "La", "second_percent": 14, "third": null, "third_percent": 0, "fourth": null, "fourth_percent": 0, "nitrogen": 0}, "nominal_atomic_percent": {"Hf": 29.35, "La": 4.78, "O": 65.87}, "method": "One cell of this glass, which learned potentials quenched from the melt and DFT then relaxed. One cell's values scatter about the glass's. Springs kept the hot anions from pairing. So fast a quench leaves more disorder than a real glass has, and the composition may really crystallise or unmix. VASP then calculated the cells in r²SCAN+rVV10 at one k-point, without spin. A learned potential proposes how the ions follow a strain or a field, and directions in which it slides are pinned. That can leave one cell's modulus a fifth too high. The moduli are Voigt's averages, an upper bound. Neighbours are counted within 1.32 times the cation's usual distance to its three nearest anions, and their means are over the cations. The mean bond length averages each kind of bond's median. The formation energy is from the elements' crystals and molecules, with no correction. The electrons' responses are plain r²SCAN's. The spectrum is of independent electrons on a finer mesh, with the empty bands raised by HSE06's shift. Tauc's line is fitted where α is 30,000 to 200,000 per cm, and no gap is given where it ends well below the cells' lowest transitions. The index is at 633 nm, from ε∞ in a finite field, with that spectrum's dispersion.", "check_against_measurements": {"summary": "Against measurements on dense films and bulk glasses of oxides and oxynitrides, this method's mean error, and its root-mean-square error in a change, were: density 1% low and 5% (45 cases); Young's modulus 18% low and 21% (29 cases); index 1% high and 3% (34 cases); dielectric constant κ 3% low and 37% (76 cases); Tauc gap 13% low and 23% (31 cases, and 1 with no value). Over amorphous materials of all sorts, they were 1% high and 2% for 50 bond lengths, and 1% high and 13% for 53 coordination numbers. No formation energy or thermal conductivity was compared.", "properties": {"density": {"bar": "met", "least_change_taken_as_resolved": "12%"}, "Young's modulus": {"bar": "missed, with an error in a change of 21% (23% among films), against a bar of 11% and 64% for predicting no change", "least_change_taken_as_resolved": "26%"}, "refractive index": {"bar": "missed, with an error in a change of 4.1% among films, against a bar of 3.5% and 19% for predicting no change", "least_change_taken_as_resolved": "7%"}, "dielectric constant κ": {"bar": "missed, with an error in a change of 37% (45% among films), against a bar of 15% and 90% for predicting no change", "least_change_taken_as_resolved": "57%"}, "Tauc gap": {"bar": "missed, with an error in a change of 23%, against a bar of 9% and 39% for predicting no change", "least_change_taken_as_resolved": "26%"}, "mean bond length": {"bar": "missed, with an error in a change of 2.7% among films, against a bar of 2% and 22% for predicting no change", "least_change_taken_as_resolved": "4%"}, "mean coordination number": {"bar": "missed, with an error in a change of 13% (15% among films), against a bar of 10% and 69% for predicting no change", "least_change_taken_as_resolved": "17%"}}}, "atoms_in_the_cell": {"Hf": 29, "La": 4, "O": 64}, "density_g_per_cm3": 8.72, "youngs_modulus_gpa": 140.618, "mean_coordination": 6.182, "mean_bond_length_angstrom": 2.136, "formation_energy_ev_per_atom": -3.737, "static_dielectric_constant": 16.688, "refractive_index": 2.051, "tauc_gap_ev": 5.652, "bulk_modulus_gpa": 108.645, "shear_modulus_gpa": 54.745, "electronic_dielectric_constant": 4.089, "hse06_gap_between_levels_at_gamma_ev": 5.489, "failures": [], "structure_from_the_learned_potential": {"cubic_cell_side_angstrom": 10.919, "positions_angstrom": {"Hf": [[9.772, 0.315, 8.119], [1.135, 4.571, 0.494], [9.667, 7.941, 8.741], [0.359, 6.779, 4.295], [5.101, 10.19, 0.134], [8.559, 7.82, 5.472], [3.62, 5.971, 10.175], [0.641, 9.447, 6.048], [4.276, 5.027, 6.905], [1.665, 2.222, 2.808], [10.306, 1.838, 0.501], [8.322, 9.577, 0.315], [3.633, 8.121, 6.183], [0.419, 7.761, 0.903], [2.56, 9.392, 2.865], [1.089, 5.219, 7.61], [6.786, 6.791, 0.218], [8.758, 4.772, 9.476], [6.912, 2.367, 7.349], [4.503, 1.453, 4.247], [10.212, 3.736, 5.274], [10.055, 10.284, 3.277], [7.474, 10.919, 5.163], [8.967, 4.858, 2.079], [1.642, 2.083, 6.665], [6.69, 4.509, 4.747], [6.124, 7.898, 8.234], [4.266, 0.277, 7.456], [5.908, 9.02, 2.996]], "La": [[1.69, 10.084, 9.576], [7.04, 1.737, 1.926], [3.759, 2.56, 10.019], [3.653, 5.215, 2.693]], "O": [[9.436, 9.965, 5.354], [2.625, 3.862, 6.894], [7.749, 6.079, 5.419], [5.142, 9.39, 7.103], [5.423, 1.622, 8.474], [7.199, 6.295, 9.096], [8.94, 7.636, 10.617], [1.726, 9.453, 1.018], [5.2, 6.877, 6.777], [3.333, 4.25, 0.569], [8.667, 0.698, 0.433], [10.532, 5.909, 1.205], [8.275, 3.253, 5.605], [0.95, 10.078, 4.091], [6.744, 10.27, 1.439], [3.985, 10.442, 9.446], [3.449, 2.96, 3.417], [5.906, 3.884, 6.632], [3.258, 1.152, 5.819], [9.171, 2.94, 1.933], [0.68, 5.261, 5.6], [6.524, 8.846, 10.216], [7.041, 8.986, 4.727], [1.422, 2.419, 0.699], [10.485, 7.621, 6.236], [2.557, 1.322, 8.307], [9.936, 9.294, 1.518], [0.534, 8.045, 9.846], [8.451, 0.593, 3.557], [0.696, 2.443, 4.647], [0.307, 0.575, 6.687], [10.859, 0.958, 9.638], [4.472, 7.56, 9.37], [1.844, 7.949, 5.216], [4.716, 5.209, 4.791], [5.807, 0.98, 6.015], [9.763, 7.962, 3.751], [4.168, 8.588, 4.165], [7.163, 4.924, 2.855], [1.484, 7.512, 2.765], [5.092, 1.213, 0.535], [10.243, 3.779, 10.561], [3.0, 0.491, 3.029], [10.808, 9.487, 7.958], [7.85, 5.064, 0.329], [2.532, 9.632, 7.054], [4.498, 4.636, 8.909], [1.812, 4.786, 9.441], [5.008, 6.184, 0.773], [2.063, 6.479, 0.497], [9.909, 5.15, 3.843], [8.165, 0.779, 6.999], [8.041, 8.253, 7.416], [8.858, 9.895, 9.327], [5.833, 0.035, 3.635], [1.418, 4.282, 2.516], [8.076, 3.114, 8.769], [0.038, 3.381, 7.183], [6.055, 2.683, 3.868], [2.702, 6.478, 7.244], [0.047, 0.917, 2.257], [4.314, 9.182, 1.656], [7.14, 7.827, 1.888], [10.126, 5.893, 8.433]]}}, "structure_relaxed_by_dft": {"cubic_cell_side_angstrom": 10.876, "positions_angstrom": {"Hf": [[9.773, 0.178, 8.048], [1.177, 4.739, 0.588], [9.491, 7.843, 8.782], [0.361, 6.328, 3.996], [5.126, 10.348, 0.009], [8.513, 7.59, 5.199], [3.682, 5.972, 10.308], [0.663, 9.196, 5.852], [4.284, 4.98, 7.035], [1.678, 2.437, 2.923], [10.264, 2.029, 0.462], [8.283, 9.607, 0.433], [3.63, 7.952, 6.016], [0.226, 7.838, 0.891], [2.464, 9.435, 2.684], [1.111, 5.116, 7.656], [6.669, 6.929, 0.033], [8.782, 4.767, 9.477], [6.909, 2.23, 7.397], [4.463, 1.456, 4.258], [10.075, 3.599, 5.43], [10.03, 10.629, 3.264], [7.378, 10.724, 5.14], [8.742, 5.182, 2.191], [1.615, 1.983, 6.69], [6.658, 4.392, 4.896], [6.26, 8.034, 8.052], [4.252, 0.2, 7.405], [5.789, 9.033, 2.851]], "La": [[1.644, 9.939, 9.406], [7.02, 1.899, 1.893], [3.623, 2.653, 9.925], [3.894, 5.296, 2.832]], "O": [[9.374, 9.766, 5.059], [2.654, 3.759, 7.02], [7.896, 5.789, 5.64], [5.193, 9.346, 6.893], [5.405, 1.435, 8.531], [7.61, 6.572, 8.977], [9.024, 7.691, 10.801], [1.531, 9.576, 0.913], [5.209, 6.839, 6.88], [3.375, 4.34, 0.686], [8.752, 0.712, 0.604], [10.512, 5.909, 1.275], [8.143, 3.064, 5.765], [0.951, 10.052, 4.017], [6.659, 10.392, 1.415], [3.952, 10.109, 9.304], [3.441, 3.071, 3.602], [5.773, 3.683, 6.683], [3.241, 1.107, 5.823], [8.952, 3.203, 1.601], [0.539, 5.149, 5.675], [6.596, 9.076, 10.027], [6.987, 8.797, 4.502], [1.401, 2.663, 0.842], [10.444, 7.487, 5.661], [2.552, 1.184, 8.314], [9.8, 9.311, 1.817], [0.452, 7.993, 9.772], [8.321, 0.785, 3.675], [0.704, 2.396, 4.757], [0.348, 0.412, 6.632], [10.784, 0.985, 9.579], [5.046, 7.247, 9.537], [1.899, 7.615, 5.102], [4.75, 5.274, 4.977], [5.785, 0.954, 5.998], [9.341, 6.923, 3.413], [4.084, 8.46, 3.937], [6.941, 5.043, 3.001], [1.27, 7.682, 2.707], [4.994, 1.388, 0.467], [10.35, 3.9, 10.389], [2.911, 0.628, 3.015], [10.658, 9.219, 7.72], [7.773, 5.223, 0.303], [2.548, 9.445, 6.871], [4.575, 4.611, 9.019], [1.908, 4.793, 9.508], [5.033, 6.249, 0.975], [2.062, 6.653, 0.46], [9.936, 4.516, 3.704], [8.119, 0.592, 6.998], [8.078, 8.313, 7.158], [8.953, 9.819, 9.394], [5.747, 10.869, 3.673], [1.528, 4.658, 2.74], [7.999, 3.117, 8.816], [0.063, 3.248, 7.309], [6.012, 2.701, 3.857], [2.713, 6.41, 7.313], [0.024, 1.263, 2.314], [4.217, 9.345, 1.47], [7.089, 7.979, 1.678], [10.156, 5.876, 8.372]]}}, "run_times": ["melt and quench on the learned potential PET-MAD-S 1.6 (with VASP's single points, to correct its pressure), 5 runs (97 to 102 atoms): 3,233 to 7,321 s each on 4 vCPUs (AMD EPYC, Intel Xeon).", "r²SCAN+rVV10 relaxation in VASP, 6 runs (97 to 102 atoms): 365 to 2,176 s each on 16 vCPUs (AMD EPYC, Intel Xeon).", "r²SCAN response to a field in VASP, 4 runs (97 to 102 atoms): 1,762 to 3,338 s each on 16 vCPUs (AMD EPYC, Intel Xeon).", "r²SCAN+rVV10 force constants in VASP, 4 runs (97 to 102 atoms): 677 to 1,213 s each on 16 vCPUs (AMD EPYC, Intel Xeon).", "r²SCAN+rVV10 elastic constants in VASP, 6 runs (97 to 102 atoms): 1,070 to 2,039 s each on 16 vCPUs (AMD EPYC).", "HSE06 levels in VASP, 4 runs (97 to 102 atoms): 234 to 389 s each on 16 vCPUs (AMD EPYC, Intel Xeon).", "r²SCAN optical spectrum in VASP, 4 runs (97 to 102 atoms): 599 to 1,291 s each on 16 vCPUs (AMD EPYC, Intel Xeon).", "melt and quench on the learned potential PET-MAD-S 1.6 (100 atoms): 3,372 s on 4 vCPUs (Intel Xeon)."]}